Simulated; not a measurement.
{"material": "amorphous Sb₃₁Se₆₉", "nominal_atomic_percent": {"Sb": 31.0, "Se": 69.0}, "how_its_cells_were_made": "A learned potential (a NEP) cooled 6 melts of about 100 atoms (starting temperature 1200 K) at 0.7 to 2.1 K/ps, under 0.3 GPa, and another, PET-MAD, annealed them. VASP, in r²SCAN+rVV10 without spin, then relaxed each glass's atoms and volume at 0 K. The melts were cooled under a load, which was chosen to bring six trial glasses near their measured densities. So fast a quench leaves more disorder than a real glass has, and the composition may really crystallise or unmix.", "cell": "Number 6 of 6. One cell's values scatter about the glass's.", "atoms_in_the_cell": {"Sb": 32, "Se": 71}, "structure": {"method": "A learned potential's quench, last relaxed in r²SCAN+rVV10 by our DFT code.", "cubic_cell_side_angstrom": 14.611, "positions_angstrom": {"Sb": [[12.6, 0.07, 7.13], [9.33, 6.98, 3.66], [4.44, 2.88, 6.7], [9.45, 8.49, 10.78], [8.06, 10.6, 0.7], [3.63, 14.42, 3.1], [11.41, 9.88, 13.92], [3.73, 12.84, 10.2], [3.68, 5.76, 9.51], [1.86, 0.05, 6.94], [0.42, 5.15, 6.06], [1.72, 5.56, 13.93], [8.66, 1.54, 6.67], [7.52, 13.73, 10.49], [13.36, 2.62, 13.64], [11.26, 10.55, 3.11], [13.79, 8.49, 5.53], [11.79, 3.85, 3.7], [7.39, 3.82, 9.51], [4.49, 8.08, 0.97], [4.36, 3.89, 2.44], [14.09, 7.37, 9.52], [0.15, 9.35, 1.64], [0.07, 0.26, 10.85], [0.73, 2.48, 2.8], [7.85, 5.19, 12.93], [2.39, 9.07, 12.54], [10.01, 14.02, 3.73], [5.71, 6.6, 4.18], [10.77, 1.7, 10.25], [0.2, 13.89, 14.51], [10.84, 10.46, 7.68]], "Se": [[1.59, 4.21, 8.91], [1.98, 12.71, 12.27], [4.84, 8.94, 3.39], [7.96, 2.81, 11.87], [13.74, 11.51, 0.49], [1.93, 12.03, 6.94], [6.59, 3.3, 5.15], [12.88, 14.05, 12.79], [2.76, 2.49, 0.97], [0.82, 10.84, 11.42], [1.07, 14.6, 3.51], [2.48, 6.53, 1.66], [4.94, 10.64, 11.54], [14.49, 10.45, 3.97], [10.05, 3.69, 8.81], [8.95, 3.42, 0.93], [7.71, 7.4, 5.63], [7.38, 10.94, 7.4], [7.77, 0.28, 14.03], [3.88, 11.52, 5.76], [12.02, 13.11, 5.13], [3.36, 11.84, 3.5], [2.62, 0.71, 9.37], [10.31, 12.06, 11.73], [6.32, 12.79, 8.32], [1.11, 1.84, 12.73], [7.98, 13.95, 5.35], [8.65, 10.06, 3.18], [12.1, 8.51, 1.55], [5.29, 14.37, 11.61], [2.92, 10.16, 0.27], [11.51, 10.55, 10.37], [13.24, 2.2, 9.65], [10.79, 4.97, 12.42], [2.84, 3.72, 4.6], [10.3, 11.91, 0.54], [10.23, 14.42, 8.34], [4.15, 6.84, 12.6], [11.06, 8.9, 5.2], [13.35, 1.21, 1.28], [3.6, 13.93, 0.38], [10.19, 5.05, 5.29], [5.3, 12.33, 0.44], [1.77, 8.17, 8.44], [10.16, 8.0, 8.29], [10.88, 4.59, 0.33], [6.61, 1.46, 8.45], [4.58, 3.57, 10.89], [0.28, 7.67, 13.25], [11.55, 7.09, 11.82], [13.5, 10.54, 7.58], [7.99, 11.41, 11.66], [7.54, 6.51, 10.76], [7.06, 13.6, 1.36], [13.97, 6.4, 3.91], [0.52, 5.29, 10.72], [13.47, 2.8, 5.31], [13.05, 6.1, 7.56], [13.71, 12.8, 8.62], [4.71, 9.42, 9.52], [14.06, 4.72, 0.45], [9.91, 1.96, 3.97], [9.72, 1.21, 0.21], [5.08, 4.63, 12.97], [6.85, 9.02, 8.77], [6.16, 2.05, 3.21], [1.83, 7.61, 6.17], [5.23, 5.52, 7.49], [9.15, 8.53, 14.09], [7.24, 6.08, 2.13], [4.24, 0.21, 5.97]]}}, "density": {"method": "The volume that VASP's r²SCAN+rVV10 gave after the learned potential's quench.", "known_error": "It was about 4% under the measured density in 32 chalcogenide glasses and films.", "g_per_cm3": 5.06}, "thermal_conductivity": {"method": "Calculated by the harmonic theory of Allen and Feldman, in r²SCAN+rVV10 without spin, by our plane-wave PAW DFT code. That relaxed the cell's atoms again at its volume, to 0.003 eV/Å, and found its force constants by perturbation theory, at 300 eV and Γ. They were interpolated to 4×4×4 wavevectors, with the long-ranged forces of the Born charges. A mode's diffusivity sums its couplings to the others by the heat flux, and we gave that sum's delta function a Gaussian's standard deviation of 0.33 meV, which is four spacings of the lower half of the modes. The modes have Bose–Einstein statistics, and the structure is frozen at every temperature. Anharmonicity, the long free paths of sound waves, any electrons' heat and a film's interfaces are left out.", "known_error": "It usually reads low, and it failed its check on changes. For about 35 chalcogenide glasses and films at room temperature, it gave a median of about 0.75 of the measured value, and 0.6 to 1.15 for eight in ten. Most bulk selenides read about 0.7, as did Ge₂Sb₂Te₅, the best-measured film, while one laboratory's films and two Te-rich glasses mostly read high. It followed the changes among bulk Ge–Ga–Se glasses, but among like tellurides it did worse than assuming none. Other temperatures are unchecked, and many such glasses soften or crystallise below 600 K.", "at_300_k_w_per_m_k": 0.165, "along_x_y_and_z_at_300_k_w_per_m_k": [0.166, 0.164, 0.163], "by_temperature_w_per_m_k": {"100 K": 0.148, "150 K": 0.158, "200 K": 0.161, "250 K": 0.163, "300 K": 0.165, "400 K": 0.166, "500 K": 0.166, "600 K": 0.166}}, "notes_on_the_results": {"remarks": ["2 of the 6 melts showed Bragg peaks at first, and ended amorphous only when cooled again, faster."]}, "run_times": ["r²SCAN+rVV10 relaxation, perturbation theory with a field and Allen–Feldman sums in our DFT code (103 atoms): 1,297 s on 16 vCPUs (AMD EPYC)."]}